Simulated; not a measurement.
{"material": "amorphous SiO₂/largely crystalline HfO₂ with an oxide layer of 75% Gd and 25% Lu", "family": "dipole layers between amorphous silica and largely crystalline hafnia", "design": {"dopant": "Gd", "codopant": "Lu", "share": 25}, "added_cations_1e14_per_cm2": {"Gd": 5.44, "Lu": 1.81}, "method": "Learned potentials made this structure. NEP89 quenched the two films, and PET-MAD relaxed them, and then, with every mass set to 25 u, melted the middle of the stack at 5000 K, held it at 3200 K for 4.5 ps, cooled it to 1400 K in 9 ps and then to 100 K, and relaxed it. r²SCAN in VASP at 420 eV (PAW, Γ point, dipole correction) then relaxed it for up to 12 steps, towards 0.12 eV/Å. Atoms tagged 0 stayed where the potentials put them, and those tagged 2 moved as one body. A threshold shift is the vacuum step of a blank, which is the same stack with a layer of HfO₂, less this stack's. The learned potential is poor for open 4f shells, so it melted Y in place of Gd, and only the DFT relaxation tells the two apart. There Gd is trivalent, with its 4f electrons held in the core, so their levels are left out of the gap. Our DFT code has no PAW file of Eu, Gd or Yb with 4f in the core, so VASP calculated these cells. The undoped ones are our DFT code's.", "check_against_measurements": "This method missed its check: for six elements, differences between mean shifts were 0.32 V off, where 0.25 was allowed and predicting no change gives 0.44. That supports a large change's direction, and not its size. The other quantities are unchecked. Measured with Gd alone, in other stacks: about −0.35 V from a cap of unknown dose, though +0.11 V without the gate's silicon overlayer (Caraveo-Frescas et al., Applied Physics Letters, 2012). No measured shift was compared for Lu.", "limits": "There is no silicon channel, gate metal or fixed charge, and the layer was put at the interface by hand. The potentials have no explicit long-range electrostatics. PET-MAD's energies favour large dipoles more than r²SCAN's do, so it probably exaggerates differences between layers. The slab's free faces can set its gap. The melt's height is fixed by an assumed volume for each oxide, which the added thickness mostly repeats.", "note": "This is one small glass. Its step scatters from glass to glass by 0.6 to 1.2 V, depending on the layer, so only the mean of many is a prediction. A state's shares are of its weight inside VASP's PAW spheres, and another division would give other shares.", "zero_of_the_shifts": "The blank only adds HfO₂ to HfO₂, which should shift nothing, yet its vacuum step lies 0.26 ± 0.05 V from that of the stack with no layer, for an unknown cause. So the zero of these shifts is unsure by about that much, and those from the blank were mostly more negative than the measured ones.", "threshold_shift_of_all_cells_V": {"mean": -0.464, "standard_error": 0.085, "cells": 128, "mean_from_the_stack_with_no_layer": -0.2}, "r2SCAN": {"vacuum_step_hafnia_less_silica_eV": -1.057, "slab_gap_eV": 4.4, "highest_filled_state_shares": {"O": 0.95, "Si": 0.0, "Hf": 0.05, "Gd": 0.01, "Lu": 0.0}, "lowest_empty_state_shares": {"O": 0.18, "Si": 0.0, "Hf": 0.43, "Gd": 0.35, "Lu": 0.03}, "threshold_shift_V": -1.329, "largest_force_left_eV_per_angstrom": 0.536, "dopants": {"Gd": {"effective_coordination_number": 5.62, "oxygen_bond_angstrom": 2.28, "share_of_its_oxygens_on_Si": 0.33, "share_of_its_oxygens_on_Hf": 0.7}, "Lu": {"effective_coordination_number": 5.57, "oxygen_bond_angstrom": 2.214, "share_of_its_oxygens_on_Si": 0.42, "share_of_its_oxygens_on_Hf": 0.67}}, "Si_O_Si_bridges": 42, "oxygens_on_one_Si": 12, "O_O_bonds": 0}, "structure_from_the_learned_potentials": {"cell_angstrom": [10.5, 10.5, 29.0], "elements": "O Si Si Si O O O Si O O O Si Si O Si O Si Si Si O Si O O Si O O O Si Si O O O O O Si O O Si O O Si O O O O Si O O Si O O O O Si O Si O O O Si Si O O Si O O O O O O O O Hf O O Hf O O O O Hf O O Hf Hf O Hf O O O Hf O Hf O O O O O Hf O Hf O O O Hf O O Hf O O Hf Hf O O Hf O O O O Hf Hf O O O O Hf O Hf O O Hf O O O Hf O O O Hf O Hf O O Hf O Gd O O Lu Lu Gd Gd O O O Gd Gd O O O Gd O O O", "tags": "11100011111001000110111001011001110001011000001100101011000001110010000121212211121221122211111221212111221211112122221122111122221211222222112111111111111111111111", "positions_angstrom": [[2.827, 1.582, 11.534], [4.204, 2.265, 10.958], [6.354, 7.476, 9.188], [1.159, 3.825, 5.977], [6.919, 7.622, 5.993], [6.469, 1.469, 6.214], [10.292, 4.062, 9.906], [9.301, 3.57, 11.129], [9.847, 10.197, 13.878], [7.742, 10.451, 11.105], [6.851, 6.57, 10.429], [8.874, 3.632, 6.303], [10.361, 4.846, 8.478], [4.527, 1.43, 15.246], [3.841, 4.795, 5.781], [1.033, 4.197, 7.564], [7.846, 0.888, 6.892], [8.257, 1.013, 10.023], [4.554, 9.958, 9.997], [4.77, 3.497, 5.382], [5.528, 3.962, 13.321], [9.868, 0.957, 9.932], [1.82, 3.728, 17.911], [8.081, 8.376, 6.877], [1.217, 0.791, 8.214], [8.589, 4.954, 11.558], [1.856, 8.238, 7.395], [0.727, 9.427, 14.18], [0.483, 10.475, 9.388], [8.982, 2.022, 6.596], [10.392, 9.069, 8.847], [4.911, 2.917, 12.252], [5.556, 8.707, 9.878], [9.415, 2.166, 15.157], [2.26, 1.358, 7.111], [3.602, 4.779, 7.38], [3.718, 9.927, 8.605], [6.118, 1.58, 14.888], [2.317, 4.683, 5.189], [8.124, 2.573, 10.558], [2.426, 0.009, 11.773], [7.567, 8.204, 8.436], [1.594, 2.268, 5.963], [10.159, 4.002, 5.351], [4.715, 6.122, 5.459], [6.066, 3.047, 6.265], [1.307, 9.487, 15.74], [5.027, 1.029, 10.228], [0.318, 7.854, 7.87], [0.245, 6.421, 8.644], [1.331, 10.072, 10.692], [8.157, 9.908, 6.336], [1.929, 10.113, 13.265], [4.162, 3.597, 8.323], [10.047, 2.969, 12.468], [7.42, 5.991, 11.839], [7.372, 3.883, 5.741], [3.384, 2.216, 7.924], [7.768, 0.681, 8.477], [3.17, 9.232, 7.228], [5.41, 7.195, 6.469], [4.049, 3.555, 9.942], [7.992, 7.145, 12.865], [10.233, 3.198, 14.12], [5.585, 6.609, 7.984], [2.811, 0.039, 6.335], [3.74, 9.635, 11.375], [9.612, 7.793, 6.75], [8.996, 4.578, 7.625], [4.389, 8.449, 6.537], [5.712, 3.369, 7.837], [6.205, 5.233, 12.6], [4.175, 0.143, 23.383], [5.492, 8.8, 16.332], [5.648, 0.144, 21.998], [3.208, 0.173, 19.661], [2.883, 8.901, 23.755], [8.168, 7.142, 21.803], [9.585, 9.036, 20.012], [0.019, 6.128, 16.194], [0.509, 9.009, 18.541], [8.171, 3.643, 21.804], [7.044, 8.901, 20.156], [4.176, 3.644, 23.385], [6.76, 5.396, 22.289], [1.778, 8.849, 20.132], [3.129, 7.128, 19.585], [5.643, 7.145, 21.995], [0.076, 1.893, 23.806], [0.076, 8.895, 23.808], [1.708, 7.265, 15.753], [9.494, 1.913, 19.752], [8.411, 3.641, 19.676], [4.215, 1.945, 19.79], [1.716, 5.499, 19.885], [2.922, 0.145, 21.797], [5.323, 8.892, 23.811], [4.291, 8.822, 19.767], [9.427, 3.643, 23.386], [9.753, 0.034, 17.858], [1.509, 5.398, 22.284], [7.292, 5.795, 15.662], [7.166, 10.403, 18.077], [1.755, 1.97, 20.096], [1.513, 1.896, 22.282], [0.392, 7.147, 21.993], [9.362, 4.578, 14.409], [6.763, 1.894, 22.291], [4.486, 0.06, 17.97], [7.029, 1.883, 20.108], [5.754, 5.375, 18.66], [8.438, 7.218, 19.736], [5.647, 3.645, 21.998], [8.395, 8.506, 15.262], [1.512, 8.896, 22.281], [0.396, 0.145, 21.992], [0.074, 5.395, 23.808], [5.321, 5.395, 23.811], [9.875, 7.305, 18.293], [3.095, 3.647, 19.587], [9.425, 7.144, 23.385], [8.174, 0.138, 21.805], [7.029, 5.348, 20.224], [7.018, 7.072, 18.31], [6.947, 1.827, 16.288], [8.925, 6.656, 14.874], [2.92, 3.646, 21.801], [9.43, 0.142, 23.384], [8.134, 5.396, 23.759], [8.136, 1.896, 23.76], [8.38, 0.156, 19.687], [2.88, 5.4, 23.754], [4.486, 3.813, 17.889], [9.522, 5.362, 19.802], [6.761, 8.894, 22.288], [2.916, 7.154, 21.799], [0.395, 3.646, 21.993], [2.884, 1.897, 23.754], [4.172, 7.146, 23.383], [5.324, 1.894, 23.811], [5.804, 8.821, 18.338], [1.873, 7.506, 17.858], [8.134, 8.894, 23.761], [0.333, 5.44, 18.219], [4.563, 4.558, 14.453], [5.796, 1.882, 18.269], [0.497, 7.782, 14.076], [2.913, 5.743, 16.006], [8.104, 3.755, 16.058], [3.723, 9.976, 15.989], [8.01, 9.456, 12.95], [0.519, 1.92, 18.247], [4.545, 6.906, 17.962], [1.885, 0.1, 18.144], [4.262, 5.375, 20.011], [8.524, 0.082, 15.974], [4.955, 6.728, 15.633], [9.644, 3.79, 17.791], [7.087, 3.841, 18.12], [1.271, 3.236, 14.626], [3.024, 3.661, 15.81], [6.582, 2.994, 14.146], [6.836, 0.285, 14.245], [3.416, 8.088, 14.988]]}, "structure_after_r2SCAN": {"cell_angstrom": [10.5, 10.5, 29.0], "elements": "O Si Si Si O O O Si O O O Si Si O Si O Si Si Si O Si O O Si O O O Si Si O O O O O Si O O Si O O Si O O O O Si O O Si O O O O Si O Si O O O Si Si O O Si O O O O O O O O Hf O O Hf O O O O Hf O O Hf Hf O Hf O O O Hf O Hf O O O O O Hf O Hf O O O Hf O O Hf O O Hf Hf O O Hf O O O O Hf Hf O O O O Hf O Hf O O Hf O O O Hf O O O Hf O Hf O O Hf O Gd O O Lu Lu Gd Gd O O O Gd Gd O O O Gd O O O", "tags": "11100011111001000110111001011001110001011000001100101011000001110010000121212211121221122211111221212111221211112122221122111122221211222222112111111111111111111111", "positions_angstrom": [[2.741, 1.636, 11.416], [4.148, 2.287, 10.898], [6.333, 7.501, 9.156], [1.159, 3.825, 5.977], [6.919, 7.622, 5.993], [6.469, 1.469, 6.214], [10.346, 4.028, 9.872], [9.312, 3.569, 11.055], [9.691, 10.326, 13.593], [7.56, 10.523, 10.982], [6.898, 6.533, 10.286], [8.874, 3.632, 6.303], [10.361, 4.846, 8.478], [4.45, 1.634, 15.048], [3.841, 4.795, 5.781], [1.033, 4.197, 7.564], [7.846, 0.888, 6.892], [8.23, 1.06, 9.988], [4.546, 9.975, 10.0], [4.77, 3.497, 5.382], [5.485, 4.049, 13.132], [9.844, 0.923, 9.975], [1.713, 4.026, 17.593], [8.081, 8.376, 6.877], [1.217, 0.791, 8.214], [8.665, 4.986, 11.464], [1.856, 8.238, 7.395], [0.537, 9.544, 13.969], [0.47, 10.477, 9.382], [8.982, 2.022, 6.596], [10.392, 9.069, 8.847], [4.833, 2.893, 12.215], [5.532, 8.697, 9.912], [9.411, 2.268, 15.082], [2.26, 1.358, 7.111], [3.602, 4.779, 7.38], [3.718, 9.927, 8.605], [6.038, 1.71, 14.651], [2.317, 4.683, 5.189], [8.111, 2.628, 10.461], [2.389, 0.071, 11.738], [7.567, 8.204, 8.436], [1.594, 2.268, 5.963], [10.159, 4.002, 5.351], [4.715, 6.122, 5.459], [6.066, 3.047, 6.265], [0.915, 9.521, 15.59], [4.986, 1.061, 10.183], [0.318, 7.854, 7.87], [0.245, 6.421, 8.644], [1.346, 10.036, 10.654], [8.157, 9.908, 6.336], [1.832, 10.303, 13.238], [4.162, 3.597, 8.323], [10.021, 2.923, 12.373], [7.444, 5.97, 11.68], [7.372, 3.883, 5.741], [3.384, 2.216, 7.924], [7.768, 0.681, 8.477], [3.17, 9.232, 7.228], [5.41, 7.195, 6.469], [4.026, 3.604, 9.927], [7.936, 7.153, 12.692], [10.2, 3.253, 13.993], [5.585, 6.609, 7.984], [2.811, 0.039, 6.335], [3.738, 9.709, 11.406], [9.612, 7.793, 6.75], [8.996, 4.578, 7.625], [4.389, 8.449, 6.537], [5.712, 3.369, 7.837], [6.17, 5.228, 12.31], [4.056, 0.38, 22.971], [5.355, 9.074, 16.002], [5.529, 0.381, 21.586], [3.067, 0.388, 19.278], [2.764, 9.138, 23.343], [8.049, 7.379, 21.391], [9.486, 9.233, 19.619], [-0.059, 6.279, 15.892], [0.416, 9.202, 18.121], [8.052, 3.88, 21.393], [6.932, 9.115, 19.779], [4.057, 3.881, 22.973], [6.641, 5.633, 21.877], [1.66, 9.11, 19.719], [3.032, 7.336, 19.224], [5.524, 7.382, 21.584], [-0.042, 2.13, 23.394], [-0.043, 9.132, 23.396], [1.584, 7.407, 15.432], [9.377, 2.154, 19.309], [8.314, 3.878, 19.302], [4.068, 2.162, 19.453], [1.604, 5.727, 19.579], [2.803, 0.382, 21.385], [5.204, 9.129, 23.399], [4.167, 9.016, 19.406], [9.309, 3.88, 22.974], [9.665, 0.229, 17.568], [1.39, 5.635, 21.872], [7.217, 5.887, 15.372], [7.09, 10.561, 17.738], [1.619, 2.17, 19.67], [1.394, 2.132, 21.87], [0.273, 7.384, 21.581], [9.334, 4.648, 14.206], [6.644, 2.131, 21.879], [4.407, 0.255, 17.682], [6.942, 2.109, 19.746], [5.654, 5.594, 18.284], [8.331, 7.453, 19.346], [5.529, 3.882, 21.586], [8.294, 8.577, 14.989], [1.393, 9.133, 21.869], [0.278, 0.382, 21.58], [-0.045, 5.632, 23.396], [5.202, 5.632, 23.399], [9.754, 7.528, 17.906], [2.978, 3.866, 19.239], [9.306, 7.381, 22.973], [8.055, 0.375, 21.393], [6.914, 5.583, 19.827], [6.906, 7.296, 17.925], [6.899, 1.967, 16.021], [8.833, 6.729, 14.635], [2.801, 3.883, 21.389], [9.311, 0.378, 22.972], [8.015, 5.633, 23.347], [8.018, 2.133, 23.348], [8.314, 0.371, 19.319], [2.761, 5.637, 23.343], [4.373, 4.024, 17.562], [9.41, 5.612, 19.46], [6.642, 9.131, 21.876], [2.797, 7.39, 21.387], [0.276, 3.883, 21.581], [2.765, 2.134, 23.342], [4.054, 7.383, 22.972], [5.205, 2.131, 23.399], [5.694, 9.026, 18.007], [1.756, 7.612, 17.536], [8.015, 9.13, 23.349], [0.238, 5.674, 17.914], [4.526, 4.739, 14.198], [5.679, 2.092, 17.951], [0.413, 7.908, 13.731], [2.841, 5.944, 15.606], [7.997, 3.886, 15.793], [3.56, 10.222, 15.767], [7.848, 9.486, 12.771], [0.39, 2.158, 17.742], [4.444, 7.128, 17.593], [1.855, 0.293, 17.664], [4.154, 5.601, 19.623], [8.427, 0.193, 15.724], [4.839, 6.98, 15.285], [9.528, 4.06, 17.461], [6.976, 4.059, 17.764], [1.242, 3.281, 14.451], [3.005, 3.821, 15.565], [6.567, 3.133, 13.958], [6.677, 0.394, 13.998], [3.232, 8.38, 14.756]]}, "run_times": ["melt and quench of 2 cells with the learned potential PET-MAD, 64 runs (164 atoms): 1,991 to 5,593 s each on 4 vCPUs (AMD EPYC, Intel Xeon).", "r²SCAN relaxation in VASP, 128 runs (164 atoms): 2,190 to 6,919 s each on 16 vCPUs (AMD EPYC, Intel Xeon).", "a step, with no result as it stopped with an error, 8 runs: 3,705 to 4,633 s each on 16 vCPUs (AMD EPYC, Intel Xeon)."]}